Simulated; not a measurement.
{"series": "the step Si–Si + NH₃ → Si–NH₂ + H–Si, at the O vacancy of amorphous SiO₂ in a stack of SiO₂ on Si(001) (model 3), by its depth at interface 1, Si(001) under SiO₂", "what_changes": "its depth, and with it the local bonds and strain, which differ from site to site", "about": "These values are gathered from the members' own records, and the series may have further members that aren't given here. A pair of members is compared in the methods that have both. The methods disagree on it if two put it in opposite orders, each by more than any stated margin, and it's otherwise too close to tell if one is within that margin. Signs are counted likewise. A percentage is null where the mean size is within the margin. Agreement between methods doesn't show that they're right.", "quantities": [{"quantity": "the barrier from the start, in eV", "methods_and_checks": ["Plane-wave PAW DFT, with waves that fade out about a cutoff of 510 eV and end at 561, the one k-point (¼, ¼, ¼) and 0.01 eV of Gaussian smearing. A learned potential proposed each route, and r²SCAN and HSE06 each relaxed its ends and its elastic band, unless a member's note says otherwise. The other hybrids are single points on HSE06's path, and the other functionals on r²SCAN's. Each member has its own lowest route, so the partner atoms can differ, as well as what the series changes. A route has a start and an end. Each is this route's own local minimum, with the reactants or the products side by side, and their lowest form can lie well under it. A site alone was relaxed once from the clean stack's structure, with no search for lower forms. Against 10 measured activation energies of H₂'s reaction with dangling bonds and of the H's loss, with zero-point terms, HSE06 was 0.35 eV off on average (16% of their size). That missed our marks, but beat predicting no change between like cases. The others' mean misses were: HISS 0.36 eV (17%), r²SCAN 0.39 eV (18%). At the Si and Ge of a channel, its barriers counted from H₂ in the gas were on average 0.33 eV too low (21%), and its energies to free an H atom 0.48 eV too high (18%). Some of the measured barriers count from H₂ dissolved in the oxide, which could move that first error by 0.1 eV (6%) either way. Those are all in Si, SiGe, SiC or SiO₂, and no other material's, passivant's or step's energy was checked. On SiO₂ on Si(001) (model 3): The disorder of so small a cell leaves a built-in field of about 0.5 V/nm in the film, in HSE06, which shifts its levels with depth."], "members": [{"member": "at a depth of 0.1 Å (O203, which was bonded to four O)", "note": "In HSE06 and r²SCAN the step between the relaxed ends differs from its name, as Si126–N209 also breaks and Si98–N209 also forms. In HSE06 an atom over 5 Å away moves by over 0.4 Å between the ends, so the energies may include a change in the stack itself.", "HSE06": 1.68, "HISS": 1.69, "r²SCAN": 1.65, "r²SCAN+rVV10": 1.64, "RPBE": 1.9}, {"member": "at a depth of 2.0 Å (O200, which was bonded to four O)", "note": "In HSE06 and r²SCAN the program warned that an end may lie above its minimum, which would make the barrier from it too low. In HSE06 the path passes a well of at least 0.44 eV, so it is more than one step, and only one of its tops was climbed. In HSE06 the path dips at least 0.44 eV under its end on that side of the top, so the barrier from that dip is higher. In r²SCAN an atom over 5 Å away moves by over 0.4 Å between the ends, so the energies may include a change in the stack itself. In r²SCAN the path passes a well of at least 0.25 eV, so it is more than one step, and only one of its tops was climbed. In r²SCAN the path dips at least 0.25 eV under its end on that side of the top, so the barrier from that dip is higher.", "HSE06": 0.82, "HISS": 0.8, "r²SCAN": 0.86, "r²SCAN+rVV10": 0.87, "RPBE": 0.89}, {"member": "at a depth of 5.7 Å (O153, which was bonded to four O)", "note": "In HSE06 and r²SCAN the program warned that an end may lie above its minimum, which would make the barrier from it too low. In HSE06 and r²SCAN an atom over 5 Å away moves by over 0.4 Å between the ends, so the energies may include a change in the stack itself. In r²SCAN the path passes a well of at least 0.21 eV, so it is more than one step, and only one of its tops was climbed. In r²SCAN the path dips at least 0.06 eV under its start on that side of the top, so the barrier from that dip is higher.", "HSE06": 0.96, "HISS": 0.8, "r²SCAN": 1.11, "r²SCAN+rVV10": 1.13, "RPBE": 1.67}], "agreement": {"margin": 0.05, "all methods": {"on_each_member's_sign": {"agree": 3, "disagree": 0}, "on_each_pair's_order": {"agree": 2, "disagree": 0, "too_close_to_tell": 1}}, "HISS against HSE06": {"on_each_member's_sign": {"agree": 3, "disagree": 0}, "on_each_pair's_order": {"agree": 2, "disagree": 0, "too_close_to_tell": 1}, "mean_difference": -0.0567, "mean_absolute_difference_as_percent_of_the_mean_size": 5.5, "mean_absolute_difference_in_changes_between_members_as_percent_of_their_mean_size": 19.8}, "r²SCAN against HSE06": {"on_each_member's_sign": {"agree": 3, "disagree": 0}, "on_each_pair's_order": {"agree": 3, "disagree": 0}, "mean_difference": 0.0533, "mean_absolute_difference_as_percent_of_the_mean_size": 6.4, "mean_absolute_difference_in_changes_between_members_as_percent_of_their_mean_size": 20.9}, "r²SCAN+rVV10 against HSE06": {"on_each_member's_sign": {"agree": 3, "disagree": 0}, "on_each_pair's_order": {"agree": 3, "disagree": 0}, "mean_difference": 0.06, "mean_absolute_difference_as_percent_of_the_mean_size": 7.5, "mean_absolute_difference_in_changes_between_members_as_percent_of_their_mean_size": 24.4}, "RPBE against HSE06": {"on_each_member's_sign": {"agree": 3, "disagree": 0}, "on_each_pair's_order": {"agree": 3, "disagree": 0}, "mean_difference": 0.333, "mean_absolute_difference_as_percent_of_the_mean_size": 28.9, "mean_absolute_difference_in_changes_between_members_as_percent_of_their_mean_size": 74.4}}}, {"quantity": "the reverse barrier, in eV", "methods_and_checks": ["Plane-wave PAW DFT, with waves that fade out about a cutoff of 510 eV and end at 561, the one k-point (¼, ¼, ¼) and 0.01 eV of Gaussian smearing. A learned potential proposed each route, and r²SCAN and HSE06 each relaxed its ends and its elastic band, unless a member's note says otherwise. The other hybrids are single points on HSE06's path, and the other functionals on r²SCAN's. Each member has its own lowest route, so the partner atoms can differ, as well as what the series changes. A route has a start and an end. Each is this route's own local minimum, with the reactants or the products side by side, and their lowest form can lie well under it. A site alone was relaxed once from the clean stack's structure, with no search for lower forms. Against 10 measured activation energies of H₂'s reaction with dangling bonds and of the H's loss, with zero-point terms, HSE06 was 0.35 eV off on average (16% of their size). That missed our marks, but beat predicting no change between like cases. The others' mean misses were: HISS 0.36 eV (17%), r²SCAN 0.39 eV (18%). At the Si and Ge of a channel, its barriers counted from H₂ in the gas were on average 0.33 eV too low (21%), and its energies to free an H atom 0.48 eV too high (18%). Some of the measured barriers count from H₂ dissolved in the oxide, which could move that first error by 0.1 eV (6%) either way. Those are all in Si, SiGe, SiC or SiO₂, and no other material's, passivant's or step's energy was checked. On SiO₂ on Si(001) (model 3): The disorder of so small a cell leaves a built-in field of about 0.5 V/nm in the film, in HSE06, which shifts its levels with depth."], "members": [{"member": "at a depth of 0.1 Å (O203, which was bonded to four O)", "note": "In HSE06 and r²SCAN the step between the relaxed ends differs from its name, as Si126–N209 also breaks and Si98–N209 also forms. In HSE06 an atom over 5 Å away moves by over 0.4 Å between the ends, so the energies may include a change in the stack itself.", "HSE06": 2.02, "HISS": 2.16, "r²SCAN": 2.01, "r²SCAN+rVV10": 1.99, "RPBE": 1.93}, {"member": "at a depth of 2.0 Å (O200, which was bonded to four O)", "note": "In HSE06 and r²SCAN the program warned that an end may lie above its minimum, which would make the barrier from it too low. In HSE06 the path passes a well of at least 0.44 eV, so it is more than one step, and only one of its tops was climbed. In HSE06 the path dips at least 0.44 eV under its end on that side of the top, so the barrier from that dip is higher. In r²SCAN an atom over 5 Å away moves by over 0.4 Å between the ends, so the energies may include a change in the stack itself. In r²SCAN the path passes a well of at least 0.25 eV, so it is more than one step, and only one of its tops was climbed. In r²SCAN the path dips at least 0.25 eV under its end on that side of the top, so the barrier from that dip is higher.", "HSE06": 1.0, "HISS": 1.08, "r²SCAN": 1.06, "r²SCAN+rVV10": 1.05, "RPBE": 1.0}, {"member": "at a depth of 5.7 Å (O153, which was bonded to four O)", "note": "In HSE06 and r²SCAN the program warned that an end may lie above its minimum, which would make the barrier from it too low. In HSE06 and r²SCAN an atom over 5 Å away moves by over 0.4 Å between the ends, so the energies may include a change in the stack itself. In r²SCAN the path passes a well of at least 0.21 eV, so it is more than one step, and only one of its tops was climbed. In r²SCAN the path dips at least 0.06 eV under its start on that side of the top, so the barrier from that dip is higher.", "HSE06": 2.2, "HISS": 2.44, "r²SCAN": 2.25, "r²SCAN+rVV10": 2.2, "RPBE": 2.05}], "agreement": {"margin": 0.05, "all methods": {"on_each_member's_sign": {"agree": 3, "disagree": 0}, "on_each_pair's_order": {"agree": 3, "disagree": 0}}, "HISS against HSE06": {"on_each_member's_sign": {"agree": 3, "disagree": 0}, "on_each_pair's_order": {"agree": 3, "disagree": 0}, "mean_difference": 0.153, "mean_absolute_difference_as_percent_of_the_mean_size": 8.8, "mean_absolute_difference_in_changes_between_members_as_percent_of_their_mean_size": 13.3}, "r²SCAN against HSE06": {"on_each_member's_sign": {"agree": 3, "disagree": 0}, "on_each_pair's_order": {"agree": 3, "disagree": 0}, "mean_difference": 0.0333, "mean_absolute_difference_as_percent_of_the_mean_size": 2.3, "mean_absolute_difference_in_changes_between_members_as_percent_of_their_mean_size": 5.8}, "r²SCAN+rVV10 against HSE06": {"on_each_member's_sign": {"agree": 3, "disagree": 0}, "on_each_pair's_order": {"agree": 3, "disagree": 0}, "mean_difference": 0.00667, "mean_absolute_difference_as_percent_of_the_mean_size": 1.5, "mean_absolute_difference_in_changes_between_members_as_percent_of_their_mean_size": 6.7}, "RPBE against HSE06": {"on_each_member's_sign": {"agree": 3, "disagree": 0}, "on_each_pair's_order": {"agree": 3, "disagree": 0}, "mean_difference": -0.08, "mean_absolute_difference_as_percent_of_the_mean_size": 4.6, "mean_absolute_difference_in_changes_between_members_as_percent_of_their_mean_size": 12.5}}}, {"quantity": "the reaction energy, in eV", "methods_and_checks": ["Plane-wave PAW DFT, with waves that fade out about a cutoff of 510 eV and end at 561, the one k-point (¼, ¼, ¼) and 0.01 eV of Gaussian smearing. A learned potential proposed each route, and r²SCAN and HSE06 each relaxed its ends and its elastic band, unless a member's note says otherwise. The other hybrids are single points on HSE06's path, and the other functionals on r²SCAN's. Each member has its own lowest route, so the partner atoms can differ, as well as what the series changes. A route has a start and an end. Each is this route's own local minimum, with the reactants or the products side by side, and their lowest form can lie well under it. A site alone was relaxed once from the clean stack's structure, with no search for lower forms. Against 10 measured activation energies of H₂'s reaction with dangling bonds and of the H's loss, with zero-point terms, HSE06 was 0.35 eV off on average (16% of their size). That missed our marks, but beat predicting no change between like cases. The others' mean misses were: HISS 0.36 eV (17%), r²SCAN 0.39 eV (18%). At the Si and Ge of a channel, its barriers counted from H₂ in the gas were on average 0.33 eV too low (21%), and its energies to free an H atom 0.48 eV too high (18%). Some of the measured barriers count from H₂ dissolved in the oxide, which could move that first error by 0.1 eV (6%) either way. Those are all in Si, SiGe, SiC or SiO₂, and no other material's, passivant's or step's energy was checked. On SiO₂ on Si(001) (model 3): The disorder of so small a cell leaves a built-in field of about 0.5 V/nm in the film, in HSE06, which shifts its levels with depth."], "members": [{"member": "at a depth of 0.1 Å (O203, which was bonded to four O)", "note": "In HSE06 and r²SCAN the step between the relaxed ends differs from its name, as Si126–N209 also breaks and Si98–N209 also forms. In HSE06 an atom over 5 Å away moves by over 0.4 Å between the ends, so the energies may include a change in the stack itself.", "HSE06": -0.34, "HISS": -0.47, "r²SCAN": -0.36, "r²SCAN+rVV10": -0.35, "RPBE": -0.03}, {"member": "at a depth of 2.0 Å (O200, which was bonded to four O)", "note": "In HSE06 and r²SCAN the program warned that an end may lie above its minimum, which would make the barrier from it too low. In HSE06 the path passes a well of at least 0.44 eV, so it is more than one step, and only one of its tops was climbed. In HSE06 the path dips at least 0.44 eV under its end on that side of the top, so the barrier from that dip is higher. In r²SCAN an atom over 5 Å away moves by over 0.4 Å between the ends, so the energies may include a change in the stack itself. In r²SCAN the path passes a well of at least 0.25 eV, so it is more than one step, and only one of its tops was climbed. In r²SCAN the path dips at least 0.25 eV under its end on that side of the top, so the barrier from that dip is higher.", "HSE06": -0.18, "HISS": -0.28, "r²SCAN": -0.2, "r²SCAN+rVV10": -0.18, "RPBE": -0.11}, {"member": "at a depth of 5.7 Å (O153, which was bonded to four O)", "note": "In HSE06 and r²SCAN the program warned that an end may lie above its minimum, which would make the barrier from it too low. In HSE06 and r²SCAN an atom over 5 Å away moves by over 0.4 Å between the ends, so the energies may include a change in the stack itself. In r²SCAN the path passes a well of at least 0.21 eV, so it is more than one step, and only one of its tops was climbed. In r²SCAN the path dips at least 0.06 eV under its start on that side of the top, so the barrier from that dip is higher.", "HSE06": -1.24, "HISS": -1.64, "r²SCAN": -1.13, "r²SCAN+rVV10": -1.07, "RPBE": -0.38}], "agreement": {"margin": 0.05, "all methods": {"on_each_member's_sign": {"agree": 2, "disagree": 0, "too_close_to_tell": 1}, "on_each_pair's_order": {"agree": 2, "disagree": 1}}, "HISS against HSE06": {"on_each_member's_sign": {"agree": 3, "disagree": 0}, "on_each_pair's_order": {"agree": 3, "disagree": 0}, "mean_difference": -0.21, "mean_absolute_difference_as_percent_of_the_mean_size": 35.8, "mean_absolute_difference_in_changes_between_members_as_percent_of_their_mean_size": 28.3}, "r²SCAN against HSE06": {"on_each_member's_sign": {"agree": 3, "disagree": 0}, "on_each_pair's_order": {"agree": 3, "disagree": 0}, "mean_difference": 0.0233, "mean_absolute_difference_as_percent_of_the_mean_size": 8.5, "mean_absolute_difference_in_changes_between_members_as_percent_of_their_mean_size": 12.3}, "r²SCAN+rVV10 against HSE06": {"on_each_member's_sign": {"agree": 3, "disagree": 0}, "on_each_pair's_order": {"agree": 3, "disagree": 0}, "mean_difference": 0.0533, "mean_absolute_difference_as_percent_of_the_mean_size": 10.2, "mean_absolute_difference_in_changes_between_members_as_percent_of_their_mean_size": 17.0}, "RPBE against HSE06": {"on_each_member's_sign": {"agree": 2, "disagree": 0, "too_close_to_tell": 1}, "on_each_pair's_order": {"agree": 2, "disagree": 1}, "mean_difference": 0.413, "mean_absolute_difference_as_percent_of_the_mean_size": 70.5, "mean_absolute_difference_in_changes_between_members_as_percent_of_their_mean_size": 74.5}}}, {"quantity": "the top's height over the separated reactants, with the site neutral, any molecule in the gas and any carrier at the band edge of Si, in eV", "methods_and_checks": ["Plane-wave PAW DFT, with waves that fade out about a cutoff of 510 eV and end at 561, the one k-point (¼, ¼, ¼) and 0.01 eV of Gaussian smearing. A learned potential proposed each route, and r²SCAN and HSE06 each relaxed its ends and its elastic band, unless a member's note says otherwise. The other hybrids are single points on HSE06's path, and the other functionals on r²SCAN's. Each member has its own lowest route, so the partner atoms can differ, as well as what the series changes. A route has a start and an end. Each is this route's own local minimum, with the reactants or the products side by side, and their lowest form can lie well under it. A site alone was relaxed once from the clean stack's structure, with no search for lower forms. Against 10 measured activation energies of H₂'s reaction with dangling bonds and of the H's loss, with zero-point terms, HSE06 was 0.35 eV off on average (16% of their size). That missed our marks, but beat predicting no change between like cases. The others' mean misses were: HISS 0.36 eV (17%), r²SCAN 0.39 eV (18%). At the Si and Ge of a channel, its barriers counted from H₂ in the gas were on average 0.33 eV too low (21%), and its energies to free an H atom 0.48 eV too high (18%). Some of the measured barriers count from H₂ dissolved in the oxide, which could move that first error by 0.1 eV (6%) either way. Those are all in Si, SiGe, SiC or SiO₂, and no other material's, passivant's or step's energy was checked. On SiO₂ on Si(001) (model 3): The disorder of so small a cell leaves a built-in field of about 0.5 V/nm in the film, in HSE06, which shifts its levels with depth."], "members": [{"member": "at a depth of 0.1 Å (O203, which was bonded to four O)", "note": "In HSE06 and r²SCAN the step between the relaxed ends differs from its name, as Si126–N209 also breaks and Si98–N209 also forms. In HSE06 an atom over 5 Å away moves by over 0.4 Å between the ends, so the energies may include a change in the stack itself.", "HSE06": 2.17, "HISS": 2.16, "r²SCAN": 1.97, "r²SCAN+rVV10": 1.71, "RPBE": 2.87}, {"member": "at a depth of 5.7 Å (O153, which was bonded to four O)", "note": "In HSE06 and r²SCAN the program warned that an end may lie above its minimum, which would make the barrier from it too low. In HSE06 and r²SCAN an atom over 5 Å away moves by over 0.4 Å between the ends, so the energies may include a change in the stack itself. In r²SCAN the path passes a well of at least 0.21 eV, so it is more than one step, and only one of its tops was climbed. In r²SCAN the path dips at least 0.06 eV under its start on that side of the top, so the barrier from that dip is higher.", "HSE06": 0.8, "HISS": 0.6, "r²SCAN": 0.73, "r²SCAN+rVV10": 0.51, "RPBE": 1.87}], "agreement": {"margin": 0.05, "all methods": {"on_each_member's_sign": {"agree": 2, "disagree": 0}, "on_each_pair's_order": {"agree": 1, "disagree": 0}}, "HISS against HSE06": {"on_each_member's_sign": {"agree": 2, "disagree": 0}, "on_each_pair's_order": {"agree": 1, "disagree": 0}, "mean_difference": -0.105, "mean_absolute_difference_as_percent_of_the_mean_size": 7.1, "mean_absolute_difference_in_changes_between_members_as_percent_of_their_mean_size": 13.9}, "r²SCAN against HSE06": {"on_each_member's_sign": {"agree": 2, "disagree": 0}, "on_each_pair's_order": {"agree": 1, "disagree": 0}, "mean_difference": -0.135, "mean_absolute_difference_as_percent_of_the_mean_size": 9.1, "mean_absolute_difference_in_changes_between_members_as_percent_of_their_mean_size": 9.5}, "r²SCAN+rVV10 against HSE06": {"on_each_member's_sign": {"agree": 2, "disagree": 0}, "on_each_pair's_order": {"agree": 1, "disagree": 0}, "mean_difference": -0.375, "mean_absolute_difference_as_percent_of_the_mean_size": 25.3, "mean_absolute_difference_in_changes_between_members_as_percent_of_their_mean_size": 12.4}, "RPBE against HSE06": {"on_each_member's_sign": {"agree": 2, "disagree": 0}, "on_each_pair's_order": {"agree": 1, "disagree": 0}, "mean_difference": 0.885, "mean_absolute_difference_as_percent_of_the_mean_size": 59.6, "mean_absolute_difference_in_changes_between_members_as_percent_of_their_mean_size": 27.0}}}]}